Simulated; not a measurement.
{"formula": "Cu4AgSn", "space_group": "F-43m", "property": "Mössbauer parameters", "of": {"nucleus": "119Sn"}, "method": {"name": "r²SCAN", "program": "dft", "known_error": "In our tests its isomer shifts missed 27 measured ones by 0.12 mm/s on average, and its splittings were typically a quarter off, and too large for tin(II)."}, "notes": ["The parameters are for atoms at rest. Velocities are for the γ ray of 23.87 keV.", "The isomer shift is against CaSnO₃ or SnO₂, from the density at the nucleus by a straight line that is fitted to the measured shifts of 27 sites. How well it ranks similar crystals hasn't been tested.", "The values leave out spin–orbit coupling.", "The remaining notes are on the crystal's structure and ground state.", "r²SCAN puts grey tin, the reference for Sn, about 0.1 eV per atom too far below white tin, the metal (against the real difference in Mehl et al., arXiv:2010.07168). So a metal's formation energy can be about 0.1 eV too high for each Sn atom, as our fit to measured intermetallics also finds, with a wide scatter. That changes its energy above the hull only where elemental Sn is a competing phase."], "values": {"sites": {"Sn": {"isomer_shift_mm_per_s": 1.84, "quadrupole_splitting_mm_per_s": 0}}}, "structure": {"cell": {"a": 6.981}, "sites": [["Cu", "16e", 0.6253, 0.6253, 0.6253], ["Ag", "4a", 0, 0, 0], ["Sn", "4c", 0.25, 0.25, 0.25]], "relaxed_in": "r²SCAN", "starting_structure": "a calculated one from the Alexandria database"}, "ground_state": {"method": "r²SCAN", "program": "dft", "energy_above_hull_meV_per_atom": 51, "magnetic_order": "none"}, "notes_on_the_results": {"notes": ["By Löwdin's projections, Sn's valence shell holds 1.61 s and 3.24 p electrons. These counts move charge from anions to cations, so they compare only between sites with like neighbours, and to about 0.03 electron. In a few test crystals an s electron was worth about +3.6 mm/s of shift, and a p electron −0.4."]}, "run_times": {"this_property": ["r²SCAN single point with electric field gradients, 2 runs (6 atoms): 16 s (13×13×13 k-mesh) and 19 s (17×17×17 k-mesh) on 4 vCPUs (AMD EPYC).", "r²SCAN single point (6 atoms, 1,024 k-points): 8 s on 4 vCPUs (AMD EPYC).", "Together these used 2.9 vCPU-minutes."]}}